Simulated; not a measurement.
{"formula": "MgS", "space_group": "R3m", "property": "band gap", "method": {"name": "HSE06, without phonons or spin–orbit coupling, but for the values that name the coupling", "program": "dft"}, "structure": {"cell": {"a": 4.019, "c": 29.198}, "sites": [["Mg", "3a", 0, 0, 0], ["Mg", "3a", 0, 0, 0.2217], ["Mg", "3a", 0, 0, 0.4442], ["S", "3a", 0, 0, 0.084], ["S", "3a", 0, 0, 0.306], ["S", "3a", 0, 0, 0.5282]], "relaxed_in": "r²SCAN", "starting_structure": "a calculated one from the Alexandria database"}, "values": {"band_gap_eV": 4.53, "gap_type": "direct", "valence_top_at": "Γ", "conduction_bottom_at": "Γ", "least_direct_gap_eV": 4.53, "band_gap_with_spin_orbit_eV": 4.51}, "ground_state": {"method": "r²SCAN", "program": "dft", "energy_above_hull_meV_per_atom": 26, "band_gap_eV": 4.15, "magnetic_order": "none"}, "notes_on_the_results": {"notes": ["The gap with spin–orbit coupling is HSE06's, less the 0.02 eV that the coupling takes from the gap in r²SCAN on this structure.", "The remaining notes are on the crystal's structure and ground state.", "The crystal lies 26 meV per atom above another structure of this formula, a measured one (COD 9008672) in space group Fm-3m."], "on_the_method": {"known_error": "In our tests on crystals other than halides to which it gave 4 to 6 eV, HSE06 missed 14 measured band gaps by 0.4 eV on average, nearly always too narrow, and 28 edges of absorption by as much, either way."}}, "run_times": {"this_property": ["HSE06 single point with band energies (6 atoms, 49 k-points, bands at 3 k-points): 10 s on 16 vCPUs (AMD EPYC).", "r²SCAN+SOC single point with band energies (6 atoms, 100 k-points, with a search for the band edges over many further k-points): 9 s on 16 vCPUs (AMD EPYC).", "Together these used 5.1 vCPU-minutes.", "Of these, the runs added for a study of the band edges with spin–orbit coupling (methods run: r²SCAN+SOC) used 2.4 vCPU-minutes.", "A calculation may also rest on runs that weren't added for it."]}}